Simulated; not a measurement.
{"formula": "C14H11NO4S", "space_group": "P-1", "property": "band gap", "method": {"name": "HSE06, without phonons or spin–orbit coupling, but for the values that name the coupling", "program": "dft", "known_error": ""}, "notes": ["Coordinates of k are in the reciprocal axes of the conventional cell."], "values": {"band_gap_eV": 3.32, "gap_type": "direct", "valence_top_at": "zone-boundary point k = (0.5, −0.5, 0)", "conduction_bottom_at": "zone-boundary point k = (0.5, −0.5, 0)", "least_direct_gap_eV": 3.32, "band_gap_with_spin_orbit_eV": 3.32}, "structure": {"cell": {"a": 8.144, "b": 8.648, "c": 10.074, "alpha": 99.34, "beta": 93.1, "gamma": 115.25}, "sites": [["C", "2i", 0.0206, 0.2277, 0.0395], ["C", "2i", 0.0185, 0.5309, 0.8298], ["C", "2i", 0.0289, 0.2819, 0.4694], ["C", "2i", 0.0546, 0.8924, 0.3578], ["C", "2i", 0.0901, 0.691, 0.9213], ["C", "2i", 0.1051, 0.8349, 0.4681], ["C", "2i", 0.1287, 0.1647, 0.6889], ["C", "2i", 0.166, 0.5525, 0.2257], ["C", "2i", 0.202, 0.3102, 0.0976], ["C", "2i", 0.2132, 0.3398, 0.5173], ["C", "2i", 0.2598, 0.2804, 0.6255], ["C", "2i", 0.274, 0.4692, 0.1895], ["C", "2i", 0.3467, 0.8493, 0.6214], ["C", "2i", 0.4672, 0.5215, 0.2373], ["H", "2i", 0.0081, 0.6726, 0.6159], ["H", "2i", 0.0365, 0.894, 0.0345], ["H", "2i", 0.1082, 0.4713, 0.8022], ["H", "2i", 0.1607, 0.9828, 0.3105], ["H", "2i", 0.1721, 0.1211, 0.7731], ["H", "2i", 0.2246, 0.6778, 0.2955], ["H", "2i", 0.2334, 0.7532, 0.9649], ["H", "2i", 0.2948, 0.7074, 0.6064], ["H", "2i", 0.3021, 0.8973, 0.7131], ["H", "2i", 0.3195, 0.4312, 0.4707], ["H", "2i", 0.4952, 0.911, 0.6318], ["O", "2i", 0.2875, 0.8982, 0.506], ["O", "2i", 0.343, 0.0935, 0.1381], ["O", "2i", 0.4367, 0.2453, 0.9492], ["O", "2i", 0.4465, 0.3329, 0.6704], ["N", "2i", 0.4602, 0.5799, 0.8093], ["S", "2i", 0.3826, 0.2473, 0.0829]], "relaxed_in": "r²SCAN+rVV10", "starting_structure": "a measured one from the Crystallography Open Database"}, "ground_state": {"method": "r²SCAN+rVV10", "program": "dft", "energy_above_hull_meV_per_atom": 287, "band_gap_eV": 2.5, "magnetic_order": "none"}, "notes_on_the_results": {"notes": ["Spin–orbit coupling doesn't change the gap in r²SCAN on this structure, and so is taken not to change HSE06's.", "The remaining notes are on the crystal's structure and ground state.", "Its volume ends 5% smaller than in the measured structure from which it began. The calculation leaves out thermal and zero-point expansion."]}, "run_times": {"this_property": ["HSE06 single point with band energies (62 atoms, 18 k-points, bands at 7 k-points): 40 s on 32 vCPUs (Intel Xeon).", "r²SCAN single point, 2 runs (62 atoms): 10 s (18 k-points) and 15 s (64 k-points) on 16 vCPUs.", "r²SCAN single point with band energies, 3 runs (62 atoms, 18 k-points): from 14 s (bands at 15 k-points) to 64 s (bands at 97 k-points) on 16 vCPUs (Intel Xeon), summing to 1.8 min.", "r²SCAN+SOC single point with band energies (62 atoms, 18 k-points, with a search for the band edges over many further k-points): 22 s on 16 vCPUs (Intel Xeon).", "Together these used 62 vCPU-minutes.", "Of these, the runs added for a study of the band edges with spin–orbit coupling (methods run: r²SCAN, r²SCAN+SOC) used 41 vCPU-minutes.", "A calculation may also rest on runs that weren't added for it."]}}